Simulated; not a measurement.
{"step": "MoF6* → MoF5* + F*", "covered_by": "N(CH3)2*, 4 in the cell, or 3.0 a nm²", "face": "Mo₃Si(110)", "about": "Part of a network of reactions for the thermal atomic layer deposition of Mo3Si on itself. The slab was cut from the crystal at rev-vdW-DF2's lattice (a = 4.891 Å), and is 6.7 Å thick, with its lowest 44% of atoms held and Si outermost. In rev-vdW-DF2 it had the lowest surface energy of 15 endings of 5 low-index faces that aren't polar, each in its smallest cell, at chemical potentials midway between those of the film's equilibria with its two neighbouring solids. In rev-vdW-DF2's tests of this slab with Cl, CO and an adatom, a finer k-mesh than the energies' moved an energy of adsorption by up to 0.008 eV (0.5%), a wider cell (where the site was the same) by 0.005 eV (0.3%), and more held layers by 0.05 eV (3.1%), where the percentages are of those energies' mean size.", "method": "Plane-wave PAW DFT in our DFT code. rev-vdW-DF2 made the structures and vibrations, from starts that learned potentials proposed, and r²SCAN+rVV10, optB88-vdW and RPBE are single points on those structures. optB88-vdW is close kin to rev-vdW-DF2, so their agreement shows little. RPBE has no dispersion, so it binds large fragments too weakly, to the slab and to each other. A star marks what is adsorbed. Energies are electronic, with no zero-point energy unless they say so. PET-MAD ran with D3 dispersion. The slab is Mo48Si24, with its lowest 32 atoms held, in a cell of 1.35 nm² by 25 Å, with a dipole correction. Its k-mesh is 2×2 shifted for structures and 3×3 shifted for energies, which are extrapolated from a Gaussian smearing of 0.2 eV. Each energy had a search for lower electronic states. rev-vdW-DF2's also tested for a magnet, and the other methods have spin only where it found one. In a bond or a structure the slab's atoms are marked (s) and the layer's (l), and z is from the slab's highest atom under the layer alone. Atoms count as bonded within 1.22 times the sum of their covalent radii plus 0.1 Å, and hollows of different stacking aren't told apart. Wavenumbers are with the slab held still, so by the reduced mass the stretch of a bond to one of its atoms is too low, by up to about half where that atom is much the lighter. The layer is held still too, so the stretch of a heavy atom's bond to one of its light atoms can be several times too low. The layer's copies are spectators, and whatever the equation names is added to them. Every structure has that same count, which stay whole on the slab but are arranged anew, and its energy is taken against the layer alone, as its own search arranged it, which needn't be the lowest way. What is added can squeeze the spectators into the rest of a small cell, which can cost more than on a wide face at this coverage. Only a metal atom that is added, bare or in a complex, may bond to spectators, and not if one of its ligands is their like. Any other bond to one counts as another species, and so as another step. Whether such a layer would form, or last at a process's temperature, isn't tested here. Each reactant and product is at its lowest found, in a cell of its own with the whole layer. But MoF6* was sought by landing the free molecule, so a lower form may lie behind a barrier. A path may pass through such a form, and the values still count from the given one.", "the_layer_alone_in_rev-vdW-DF2": {"copies_by_their_bonds": {"N to 1 Mo and 1 Si": 4}}, "search": "The learned potential PET-MAD began 18 scans and 40 guesses with the bonds half made, tried tops in 128 further arrangements of the spectators, and refined the lowest. DFT tried 2 of its lowest paths, and a lower one may exist. Moves between sites, of the spectators too, are taken to be faster than the step.", "known_errors": ["Against 15 barriers of small molecules on Ru, Rh, Ir and NiAl, derived from measurements (three are those of functionals that match molecular beams, one of them RPBE), the mean absolute error was 0.41 eV (46% of the mean size) in rev-vdW-DF2, 0.50 (55%) in r²SCAN+rVV10, 0.35 (39%) in optB88-vdW and 0.16 (18%) in RPBE. On average rev-vdW-DF2 put the 7 from the gas 0.56 eV (77%) too low, the 5 splittings on the surface 0.29 eV (31%) too low and the 3 recombinations 0.28 eV (22%) too high. In rev-vdW-DF2, 29 differences between them of over 0.2 eV (0.87 on average) were 58% off, and 86% had the right sign. So rev-vdW-DF2 missed our pass mark (0.2 eV and 25%, with differences under 50% off and 85% right in sign). RPBE met it. Trends between faces are barely tested. No measured case had a halogen, a precursor or a large ligand, or was on Mo or a silicide.", "In all 26 whole reactions that were checked against tabulated enthalpies (of metal halides, carbonyls and RuO₄), all four methods put the way from the gaseous precursor to the film too far uphill, by a mean 1.6 to 1.9 eV a molecule (47% to 57% of the mean size). Their spread doesn't show this error, and how it's shared among the steps is unknown.", "That check is of clean faces. Among spectators only two values were checked, water's binding among O on Ru and CO's barrier to burning among O on Rh (with 0.44 of a layer, against the measured 0.5), and the mean absolute error was 0.18 eV (20% of the mean size) in rev-vdW-DF2, 0.33 (37%) in r²SCAN+rVV10, 0.18 (21%) in optB88-vdW and 0.27 (30%) in RPBE. These are too few for a pass.", "A lower arrangement may exist. A fragment that is no step's reactant has seldom had such a start.", "Of 161 random states and tops on covered faces, a search twice as long from another seed found one lower by over 0.1 eV for 29 (18%), by 1.12 eV at most, and only a higher one for 25. It found one for 1 of the 2 that had none.", "In 14 random cases with no spin in the narrower cells, VASP's r²SCAN+rVV10 gave the saddles' heights over their two ends within 0.008 eV of this program's on average (1.0% of their mean size), and 0.04 eV at worst."], "outcome": "The top is a saddle that was converged on DFT's forces, with a negative curvature along its mode. DFT relaxations from its two sides gave the structures before and after it. Those could stop at 0.05 eV/Å, so either may be a shelf and no true minimum.", "top_above_the_reactants_eV": {"covered": {"rev-vdW-DF2": 0.54, "r²SCAN+rVV10": 0.57, "optB88-vdW": 0.61, "RPBE": 0.83, "range": "0.29 eV, 45% of their mean size (0.07 eV without RPBE)"}, "clean": {"rev-vdW-DF2": 0.56, "r²SCAN+rVV10": 0.92, "optB88-vdW": 0.66, "RPBE": 1.03}}, "top_above_the_free_molecule_eV": {"covered": {"rev-vdW-DF2": -1.33, "r²SCAN+rVV10": -2.06, "optB88-vdW": -1.64, "RPBE": 0.15, "range": "2.21 eV, 171% of their mean size (0.73 eV without RPBE)", "signs": "differ, but only by RPBE's"}, "clean": {"rev-vdW-DF2": -1.42, "r²SCAN+rVV10": -1.67, "optB88-vdW": -1.56, "RPBE": -0.22}}, "rise_of_the_top_from_the_clean_face_eV": {"rev-vdW-DF2": 0.09, "r²SCAN+rVV10": -0.39, "optB88-vdW": -0.08, "RPBE": 0.38, "range": "0.77 eV, 328% of their mean size (0.48 eV without RPBE)", "signs": "differ"}, "rates": {"about": "By transition-state theory, at kT/h over the highest in free energy of the top and the two sides, with no tunnelling, diffusion or count of equivalent paths. Where two fragments meet, a constant is per site, and is to be multiplied by both coverages. The adsorbate's atoms vibrate harmonically on a rigid slab, with imaginary modes and those under 50 cm⁻¹ raised to that, which understates the entropy of what is loosely bound. They leave out the layer's own vibrations and the entropy of its arrangements. The products apart have no energy here, so no rise to them is counted.", "°C": [200, 300, 400], "forward": {"rev-vdW-DF2_zero_point_change_to_the_top_eV": 0.01, "rev-vdW-DF2_prefactor_over_the_top_at_300_°C_per_s": "1.2e+12", "log10_rate_constant_per_s": {"rev-vdW-DF2": [6.3, 7.3, 8.0], "r²SCAN+rVV10": [5.9, 7.0, 7.8], "optB88-vdW": [5.5, 6.7, 7.5], "RPBE": [3.2, 4.8, 5.8], "range": [3.1, 2.5, 2.2], "range_without_RPBE": [0.8, 0.6, 0.5]}}, "from_the_gas": {"about": "Of an ideal gas that is trapped at every collision, and then either leaves or takes this step, on 15 sites a nm². It assumes a free way to where the path begins, which may be a ready hole in the layer, so the real chance may be orders of magnitude lower.", "collisions_per_site_and_s_at_10_Pa": [5600.0, 5100.0, 4700.0], "log10_chance_per_collision_if_the_way_in_is_free": {"rev-vdW-DF2": [0.0, 0.0, 0.0], "r²SCAN+rVV10": [0.0, 0.0, 0.0], "optB88-vdW": [0.0, 0.0, 0.0], "RPBE": [-5.4, -5.0, -4.6], "range": [5.4, 5.0, 4.6], "range_without_RPBE": [0.0, 0.0, 0.0]}}}, "in_rev-vdW-DF2": {"apart": {"MoF6*": "F to 1 Mo (×2); F to 1 Si", "MoF5*": "Mo to 2 Mo and 2 Si; F to 1 Si (×2); F to 1 Mo (×2)"}, "along_the_path": {"before": {"eV_against_the_top_on_the_structures_mesh": -0.53, "parting_Mo1–F3_Å": 2.07, "bonded": "Mo to 2 Mo and 1 Si; F to 1 Mo (×2); F to 1 Si"}, "top": {"eV_against_the_top_on_the_structures_mesh": 0.0, "parting_Mo1–F3_Å": 2.48, "bonded": "Mo to 2 Mo and 1 Si; F to 1 Mo; F to 1 Mo and 1 Si; F to 1 Si"}, "after": {"eV_against_the_top_on_the_structures_mesh": -0.61, "parting_Mo1–F3_Å": 3.5, "bonded": "Mo to 2 Mo and 2 Si; F to 1 Mo; F to 1 Mo and 1 Si; F to 1 Si"}}, "at_the_top": {"bonds_to_the_slab_Å": {"Mo1–Si(s)": [3.02], "Mo1–Mo(s)": [3.07, 3.42], "F2–Mo(s)": [2.09], "F3–Si(s)": [1.92], "F3–Mo(s)": [2.24], "F5–Si(s)": [1.74]}, "own_bonds_Å": {"Mo1–F2": 2.12, "Mo1–F3": 2.48, "Mo1–F4": 1.91, "Mo1–F5": 2.25, "Mo1–F6": 1.9, "Mo1–F7": 1.88}, "bader_charge_e": -2.11, "bader_charges_e": {"Mo1": 2.09, "F2": -0.71, "F3": -0.82, "F4": -0.63, "F5": -0.86, "F6": -0.61, "F7": -0.57}, "work_function_eV": {"the_layer_alone": 3.42, "with_it": 4.61}, "moment_of_the_cell_μB": 1.68, "wavenumbers_cm-1": "140i 45 64 83 105 115 127 171 187 200 215 224 260 285 348 367 420 456 566 583 614", "to_the_nearest_spectators_Å": ["F6–H(l) 2.13", "F5–H(l) 2.51", "F2–H(l) 2.69"], "structure_Å": "Mo1 0.00 0.00 2.19; F2 0.13 -1.99 1.48; F3 -1.01 2.06 1.23; F4 -1.78 -0.42 2.75; F5 2.15 0.51 1.72; F6 0.05 1.46 3.40; F7 0.99 -0.96 3.47; Mo(s) 0.42 -1.95 -0.58; Mo(s) -0.35 1.07 -0.67; Si(s) 2.06 0.30 0.00; Si(s) -2.02 3.17 0.03; H(l) 1.88 2.50 3.08; H(l) 4.34 -0.31 2.63; H(l) -2.48 -2.67 1.40"}}, "doubts": ["The barrier to getting through the layer from the gas has no estimate here, and may be what limits this step.", "Some of these results are doubtful; see the notes after them."], "notes_on_the_results": {"doubts": ["In rev-vdW-DF2 1 of 4 starts of MoF5* on the clean face didn't stay as they were. The lowest of those became MoF4* + F*, 0.06 eV above the given state, which may be short-lived."]}, "run_times": ["a search for a fragment's layers with the learned potential PET-MAD (162 atoms): 3,865 s on 16 vCPUs (AMD EPYC).", "anneals by molecular dynamics, and relaxations with a learned potential, and not DFT (108 atoms): 82 s on one shared H100.", "relaxations with a learned potential, and not DFT (108 atoms): 1 s on one shared H100.", "rev-vdW-DF2 relaxation of a slab in our DFT code, 5 runs (108 atoms): 122 to 343 s each on 16 vCPUs (AMD EPYC, Intel Xeon).", "rev-vdW-DF2 single point on a slab in our DFT code, with a search for lower electronic states, 2 runs (108 atoms): 32 to 316 s each on 16 vCPUs (AMD EPYC).", "a search for a fragment's poses with the learned potential PET-MAD (79 atoms): 708 s on 16 vCPUs (AMD EPYC).", "a search for a step's saddles with the learned potential PET-MAD, 2 runs (79 to 115 atoms): 2,079 to 2,554 s each on 16 vCPUs (AMD EPYC).", "a search for a fragment's poses among spectators with the learned potential PET-MAD (115 atoms): 587 s on 16 vCPUs (AMD EPYC).", "rev-vdW-DF2 search for a saddle and its ends in our DFT code, with the learned potential PET-MAD choosing the steps (115 atoms): 17,939 s on 16 vCPUs (Intel Xeon).", "r²SCAN+rVV10 single point on a slab in our DFT code, with a search for lower electronic states (108 atoms): 222 s on 16 vCPUs (AMD EPYC).", "optB88-vdW single point on a slab in our DFT code, with a search for lower electronic states (108 atoms): 64 s on 16 vCPUs (AMD EPYC).", "RPBE single point on a slab in our DFT code, with a search for lower electronic states (108 atoms): 54 s on 16 vCPUs (AMD EPYC).", "rev-vdW-DF2 single point on a slab in our DFT code, with a search for lower electronic states (115 atoms): 443 s on 32 vCPUs (Intel Xeon).", "r²SCAN+rVV10 single point on a slab in our DFT code, with a search for lower electronic states (115 atoms): 417 s on 32 vCPUs (AMD EPYC).", "optB88-vdW single point on a slab in our DFT code, with a search for lower electronic states (115 atoms): 379 s on 32 vCPUs (Intel Xeon).", "RPBE single point on a slab in our DFT code, with a search for lower electronic states (115 atoms): 187 s on 32 vCPUs (AMD EPYC).", "rev-vdW-DF2 force constants of an adsorbate by finite differences in our DFT code, 2 runs (115 atoms): 477 to 1,396 s each on 16 vCPUs (AMD EPYC, Intel Xeon)."]}